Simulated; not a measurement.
{"formula": "FeO", "space_group": "P2_1/m", "property": "sound speeds, the Debye temperature, and rough estimates of the thermal conductivity", "method": {"name": "Christoffel's equation for sound, starting from the crystal as relaxed in AM05", "program": "VASP 6.6.1", "in_general": "The elastic constants, from strained cells in the ground state's own method, give the speeds and the Debye temperature. Cahill's model gives the conductivity of a glass, and Slack's formula a rough one for the crystal, with no scattering calculated and the anharmonicity guessed from Poisson's ratio. In our test on 51 measured crystals, with r²SCAN's elastic constants, Slack's was typically off by a factor of 2.6, either way. The ground state's own program gives the stresses. Our own scripts fit the elastic constants to them, and apply the published formulas.", "caveats": ["The ground state's runs didn't search the filling of the open d or f shell, so a state of lower energy, perhaps with a gap, may have been missed.", "Real wüstite lacks some of its Fe. This is ideal FeO, starting from the slightly rhombohedral cell that was measured at 10 K."]}, "values": {"longitudinal_sound_speed_of_a_polycrystal_in_km/s": null, "shear_sound_speed_of_a_polycrystal_in_km/s": null, "Debye_mean_of_the_sound_speeds_in_km/s": null, "highest_sound_speed_in_any_direction_in_km/s": null, "lowest_sound_speed_in_any_direction_in_km/s": null, "acoustic_impedance_of_a_polycrystal_in_MRayl": null, "Debye_temperature_from_the_elastic_constants_in_K": null, "least_lattice_thermal_conductivity_at_300_K_by_Cahill's_model_in_W/(m_K)": null, "lattice_thermal_conductivity_at_300_K_by_Slack's_formula_in_W/(m_K)": null}, "structure": {"cell": {"a": 2.986, "b": 2.89, "c": 4.328, "beta": 95.98}, "sites": [["Fe", "2e", 0.2021, 0.25, 0.2136], ["O", "2e", 0.2827, 0.25, 0.7241]], "relaxed_in": "AM05", "starting_structure": "a measured one from the Crystallography Open Database"}, "notes_on_the_results": {"notes": ["Sound, from the elastic constants by VASP's AM05: not settled, since a strained cell's calculation failed."]}, "run_times": {"this_calculation": ["The learned potential PET-OMat, finite-difference Hessian to precondition DFT's relaxation, 5 runs (8 atoms): 11 to 12 s each on 4 vCPUs (AMD EPYC), summing to 56 s.", "VASP, AM05 relaxation in a fixed cell for the elastic constants, 4 runs (8 atoms, 4,048 k-points, spin-polarised): from 79 min to 2.3 h (both of those: 3 steps) on 16 vCPUs, summing to 7.5 h.", "VASP, AM05 relaxation in a fixed cell for the elastic constants, unfinished (8 atoms, 4,048 k-points, spin-polarised): 8.3 h on 16 vCPUs (AMD EPYC).", "Together these used 253 vCPU-hours."]}}